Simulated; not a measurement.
{"series": "infrared bands: on amorphous SiO₂ with 4.1 OH per nm²: Si(nPr)Cl₃ loses one Cl after another, the first as it arrives from the gas", "what_changes": "the number of ligands already lost", "about": "These values are gathered from the members' own records, and the series may have further members that aren't given here. A pair of members is compared in the methods that have both. The methods disagree on it if two put it in opposite orders, each by more than any stated margin, and it's otherwise too close to tell if one is within that margin. Signs are counted likewise. A percentage is null where the mean size is within the margin. Agreement between methods doesn't show that they're right.", "quantities": [{"quantity": "the harmonic wavenumber of the mean C–H stretch of CH₃ on C, after the step, in cm⁻¹", "methods_and_checks": ["Plane-wave PAW DFT on slabs in VASP 6.6.1, with each method's force constants at its own minimum, for the atoms around the named group alone. In the quantity's name, M stands for an added group's central atom, A for one of the face's own atoms other than C, N, O or a chalcogen, and Hal for a halogen. A mean is over r²SCAN+rVV10's modes of that motion, by our code's assignment, whatever their phase or intensity, so neither it nor a highest mode need be where a member's band peaks. The other methods' modes are matched to those. Anharmonicity, which these values lack, lowers a stretch of H by about 4%, or more if it's hydrogen-bonded. Against 27 measured bands of groups on oxides and nitrides, mostly as powders or films, r²SCAN+rVV10's wavenumbers (with anharmonicity for stretches of H, and otherwise harmonic) are a median 1.5% off, or 27 cm⁻¹, with 11 too high. 25 are within 6%, and the worst is 9% off. Of 24 differences of 20 cm⁻¹ or more between like bands, 19 have the right sign, and their median error is 60%. 2 more measured bands couldn't be matched with a calculated one. 1 hadn't finished, and couldn't turn the verdict. That missed our marks, which were a median of 2.5%, nine in ten within 6%, four signs in five, and differences to 50%."], "members": [{"member": "0", "r²SCAN+rVV10": 3073.0, "rev-vdW-DF2": 2989.0, "PBEsol": 3011.0}, {"member": "1", "r²SCAN+rVV10": 3068.0, "rev-vdW-DF2": 2984.0, "PBEsol": 3000.0}], "agreement": {"margin": 10.0, "all methods": {"on_each_member's_sign": {"agree": 2, "disagree": 0}, "on_each_pair's_order": {"agree": 0, "disagree": 0, "too_close_to_tell": 1}}, "rev-vdW-DF2 against r²SCAN+rVV10": {"on_each_member's_sign": {"agree": 2, "disagree": 0}, "on_each_pair's_order": {"agree": 0, "disagree": 0, "too_close_to_tell": 1}, "mean_difference": -84.0, "mean_absolute_difference_as_percent_of_the_mean_size": 2.7, "mean_absolute_difference_in_changes_between_members_as_percent_of_their_mean_size": null}, "PBEsol against r²SCAN+rVV10": {"on_each_member's_sign": {"agree": 2, "disagree": 0}, "on_each_pair's_order": {"agree": 0, "disagree": 0, "too_close_to_tell": 1}, "mean_difference": -65.0, "mean_absolute_difference_as_percent_of_the_mean_size": 2.1, "mean_absolute_difference_in_changes_between_members_as_percent_of_their_mean_size": null}}}, {"quantity": "the harmonic wavenumber of the mean C–H stretch of CH₂ on two C, after the step, in cm⁻¹", "methods_and_checks": ["Plane-wave PAW DFT on slabs in VASP 6.6.1, with each method's force constants at its own minimum, for the atoms around the named group alone. In the quantity's name, M stands for an added group's central atom, A for one of the face's own atoms other than C, N, O or a chalcogen, and Hal for a halogen. A mean is over r²SCAN+rVV10's modes of that motion, by our code's assignment, whatever their phase or intensity, so neither it nor a highest mode need be where a member's band peaks. The other methods' modes are matched to those. Anharmonicity, which these values lack, lowers a stretch of H by about 4%, or more if it's hydrogen-bonded. Against 27 measured bands of groups on oxides and nitrides, mostly as powders or films, r²SCAN+rVV10's wavenumbers (with anharmonicity for stretches of H, and otherwise harmonic) are a median 1.5% off, or 27 cm⁻¹, with 11 too high. 25 are within 6%, and the worst is 9% off. Of 24 differences of 20 cm⁻¹ or more between like bands, 19 have the right sign, and their median error is 60%. 2 more measured bands couldn't be matched with a calculated one. 1 hadn't finished, and couldn't turn the verdict. That missed our marks, which were a median of 2.5%, nine in ten within 6%, four signs in five, and differences to 50%."], "members": [{"member": "0", "r²SCAN+rVV10": 3023.0, "rev-vdW-DF2": 2943.0, "PBEsol": 2963.0}, {"member": "1", "r²SCAN+rVV10": 3046.0, "rev-vdW-DF2": 2965.0, "PBEsol": 2978.0}], "agreement": {"margin": 10.0, "all methods": {"on_each_member's_sign": {"agree": 2, "disagree": 0}, "on_each_pair's_order": {"agree": 1, "disagree": 0}}, "rev-vdW-DF2 against r²SCAN+rVV10": {"on_each_member's_sign": {"agree": 2, "disagree": 0}, "on_each_pair's_order": {"agree": 1, "disagree": 0}, "mean_difference": -80.5, "mean_absolute_difference_as_percent_of_the_mean_size": 2.7, "mean_absolute_difference_in_changes_between_members_as_percent_of_their_mean_size": 4.3}, "PBEsol against r²SCAN+rVV10": {"on_each_member's_sign": {"agree": 2, "disagree": 0}, "on_each_pair's_order": {"agree": 1, "disagree": 0}, "mean_difference": -64.0, "mean_absolute_difference_as_percent_of_the_mean_size": 2.1, "mean_absolute_difference_in_changes_between_members_as_percent_of_their_mean_size": 34.8}}}, {"quantity": "the harmonic wavenumber of the mean C–H stretch of CH₂ on C and M, after the step, in cm⁻¹", "methods_and_checks": ["Plane-wave PAW DFT on slabs in VASP 6.6.1, with each method's force constants at its own minimum, for the atoms around the named group alone. In the quantity's name, M stands for an added group's central atom, A for one of the face's own atoms other than C, N, O or a chalcogen, and Hal for a halogen. A mean is over r²SCAN+rVV10's modes of that motion, by our code's assignment, whatever their phase or intensity, so neither it nor a highest mode need be where a member's band peaks. The other methods' modes are matched to those. Anharmonicity, which these values lack, lowers a stretch of H by about 4%, or more if it's hydrogen-bonded. Against 27 measured bands of groups on oxides and nitrides, mostly as powders or films, r²SCAN+rVV10's wavenumbers (with anharmonicity for stretches of H, and otherwise harmonic) are a median 1.5% off, or 27 cm⁻¹, with 11 too high. 25 are within 6%, and the worst is 9% off. Of 24 differences of 20 cm⁻¹ or more between like bands, 19 have the right sign, and their median error is 60%. 2 more measured bands couldn't be matched with a calculated one. 1 hadn't finished, and couldn't turn the verdict. That missed our marks, which were a median of 2.5%, nine in ten within 6%, four signs in five, and differences to 50%."], "members": [{"member": "0", "note": "Here it's the mean C–H stretch of CH₂ on C and Si.", "r²SCAN+rVV10": 3027.0, "rev-vdW-DF2": 2947.0, "PBEsol": 2966.0}, {"member": "1", "note": "Here it's the mean C–H stretch of CH₂ on C and Si.", "r²SCAN+rVV10": 3023.0, "rev-vdW-DF2": 2940.0, "PBEsol": 2957.0}], "agreement": {"margin": 10.0, "all methods": {"on_each_member's_sign": {"agree": 2, "disagree": 0}, "on_each_pair's_order": {"agree": 0, "disagree": 0, "too_close_to_tell": 1}}, "rev-vdW-DF2 against r²SCAN+rVV10": {"on_each_member's_sign": {"agree": 2, "disagree": 0}, "on_each_pair's_order": {"agree": 0, "disagree": 0, "too_close_to_tell": 1}, "mean_difference": -81.5, "mean_absolute_difference_as_percent_of_the_mean_size": 2.7, "mean_absolute_difference_in_changes_between_members_as_percent_of_their_mean_size": null}, "PBEsol against r²SCAN+rVV10": {"on_each_member's_sign": {"agree": 2, "disagree": 0}, "on_each_pair's_order": {"agree": 0, "disagree": 0, "too_close_to_tell": 1}, "mean_difference": -63.5, "mean_absolute_difference_as_percent_of_the_mean_size": 2.1, "mean_absolute_difference_in_changes_between_members_as_percent_of_their_mean_size": null}}}, {"quantity": "the harmonic wavenumber of the mean scissor of CH₂ on two C, after the step, in cm⁻¹", "methods_and_checks": ["Plane-wave PAW DFT on slabs in VASP 6.6.1, with each method's force constants at its own minimum, for the atoms around the named group alone. In the quantity's name, M stands for an added group's central atom, A for one of the face's own atoms other than C, N, O or a chalcogen, and Hal for a halogen. A mean is over r²SCAN+rVV10's modes of that motion, by our code's assignment, whatever their phase or intensity, so neither it nor a highest mode need be where a member's band peaks. The other methods' modes are matched to those. Anharmonicity, which these values lack, lowers a stretch of H by about 4%, or more if it's hydrogen-bonded. Against 27 measured bands of groups on oxides and nitrides, mostly as powders or films, r²SCAN+rVV10's wavenumbers (with anharmonicity for stretches of H, and otherwise harmonic) are a median 1.5% off, or 27 cm⁻¹, with 11 too high. 25 are within 6%, and the worst is 9% off. Of 24 differences of 20 cm⁻¹ or more between like bands, 19 have the right sign, and their median error is 60%. 2 more measured bands couldn't be matched with a calculated one. 1 hadn't finished, and couldn't turn the verdict. That missed our marks, which were a median of 2.5%, nine in ten within 6%, four signs in five, and differences to 50%."], "members": [{"member": "0", "r²SCAN+rVV10": 1481.0, "rev-vdW-DF2": 1439.0, "PBEsol": 1418.0}, {"member": "1", "r²SCAN+rVV10": 1484.0, "rev-vdW-DF2": 1441.0, "PBEsol": 1419.0}], "agreement": {"margin": 10.0, "all methods": {"on_each_member's_sign": {"agree": 2, "disagree": 0}, "on_each_pair's_order": {"agree": 0, "disagree": 0, "too_close_to_tell": 1}}, "rev-vdW-DF2 against r²SCAN+rVV10": {"on_each_member's_sign": {"agree": 2, "disagree": 0}, "on_each_pair's_order": {"agree": 0, "disagree": 0, "too_close_to_tell": 1}, "mean_difference": -42.5, "mean_absolute_difference_as_percent_of_the_mean_size": 2.9, "mean_absolute_difference_in_changes_between_members_as_percent_of_their_mean_size": null}, "PBEsol against r²SCAN+rVV10": {"on_each_member's_sign": {"agree": 2, "disagree": 0}, "on_each_pair's_order": {"agree": 0, "disagree": 0, "too_close_to_tell": 1}, "mean_difference": -64.0, "mean_absolute_difference_as_percent_of_the_mean_size": 4.3, "mean_absolute_difference_in_changes_between_members_as_percent_of_their_mean_size": null}}}, {"quantity": "the harmonic wavenumber of the mean scissor of CH₂ on C and M, after the step, in cm⁻¹", "methods_and_checks": ["Plane-wave PAW DFT on slabs in VASP 6.6.1, with each method's force constants at its own minimum, for the atoms around the named group alone. In the quantity's name, M stands for an added group's central atom, A for one of the face's own atoms other than C, N, O or a chalcogen, and Hal for a halogen. A mean is over r²SCAN+rVV10's modes of that motion, by our code's assignment, whatever their phase or intensity, so neither it nor a highest mode need be where a member's band peaks. The other methods' modes are matched to those. Anharmonicity, which these values lack, lowers a stretch of H by about 4%, or more if it's hydrogen-bonded. Against 27 measured bands of groups on oxides and nitrides, mostly as powders or films, r²SCAN+rVV10's wavenumbers (with anharmonicity for stretches of H, and otherwise harmonic) are a median 1.5% off, or 27 cm⁻¹, with 11 too high. 25 are within 6%, and the worst is 9% off. Of 24 differences of 20 cm⁻¹ or more between like bands, 19 have the right sign, and their median error is 60%. 2 more measured bands couldn't be matched with a calculated one. 1 hadn't finished, and couldn't turn the verdict. That missed our marks, which were a median of 2.5%, nine in ten within 6%, four signs in five, and differences to 50%."], "members": [{"member": "0", "note": "Here it's the mean scissor of CH₂ on C and Si.", "r²SCAN+rVV10": 1419.0, "rev-vdW-DF2": 1382.0, "PBEsol": 1359.0}, {"member": "1", "note": "Here it's the mean scissor of CH₂ on C and Si.", "r²SCAN+rVV10": 1424.0, "rev-vdW-DF2": 1384.0, "PBEsol": 1362.0}], "agreement": {"margin": 10.0, "all methods": {"on_each_member's_sign": {"agree": 2, "disagree": 0}, "on_each_pair's_order": {"agree": 0, "disagree": 0, "too_close_to_tell": 1}}, "rev-vdW-DF2 against r²SCAN+rVV10": {"on_each_member's_sign": {"agree": 2, "disagree": 0}, "on_each_pair's_order": {"agree": 0, "disagree": 0, "too_close_to_tell": 1}, "mean_difference": -38.5, "mean_absolute_difference_as_percent_of_the_mean_size": 2.7, "mean_absolute_difference_in_changes_between_members_as_percent_of_their_mean_size": null}, "PBEsol against r²SCAN+rVV10": {"on_each_member's_sign": {"agree": 2, "disagree": 0}, "on_each_pair's_order": {"agree": 0, "disagree": 0, "too_close_to_tell": 1}, "mean_difference": -61.0, "mean_absolute_difference_as_percent_of_the_mean_size": 4.3, "mean_absolute_difference_in_changes_between_members_as_percent_of_their_mean_size": null}}}, {"quantity": "the harmonic wavenumber of the mean umbrella of CH₃ on C, after the step, in cm⁻¹", "methods_and_checks": ["Plane-wave PAW DFT on slabs in VASP 6.6.1, with each method's force constants at its own minimum, for the atoms around the named group alone. In the quantity's name, M stands for an added group's central atom, A for one of the face's own atoms other than C, N, O or a chalcogen, and Hal for a halogen. A mean is over r²SCAN+rVV10's modes of that motion, by our code's assignment, whatever their phase or intensity, so neither it nor a highest mode need be where a member's band peaks. The other methods' modes are matched to those. Anharmonicity, which these values lack, lowers a stretch of H by about 4%, or more if it's hydrogen-bonded. Against 27 measured bands of groups on oxides and nitrides, mostly as powders or films, r²SCAN+rVV10's wavenumbers (with anharmonicity for stretches of H, and otherwise harmonic) are a median 1.5% off, or 27 cm⁻¹, with 11 too high. 25 are within 6%, and the worst is 9% off. Of 24 differences of 20 cm⁻¹ or more between like bands, 19 have the right sign, and their median error is 60%. 2 more measured bands couldn't be matched with a calculated one. 1 hadn't finished, and couldn't turn the verdict. That missed our marks, which were a median of 2.5%, nine in ten within 6%, four signs in five, and differences to 50%."], "members": [{"member": "0", "r²SCAN+rVV10": 1396.0, "rev-vdW-DF2": 1362.0, "PBEsol": 1340.0}, {"member": "1", "r²SCAN+rVV10": 1395.0, "rev-vdW-DF2": 1362.0, "PBEsol": 1339.0}], "agreement": {"margin": 10.0, "all methods": {"on_each_member's_sign": {"agree": 2, "disagree": 0}, "on_each_pair's_order": {"agree": 0, "disagree": 0, "too_close_to_tell": 1}}, "rev-vdW-DF2 against r²SCAN+rVV10": {"on_each_member's_sign": {"agree": 2, "disagree": 0}, "on_each_pair's_order": {"agree": 0, "disagree": 0, "too_close_to_tell": 1}, "mean_difference": -33.5, "mean_absolute_difference_as_percent_of_the_mean_size": 2.4, "mean_absolute_difference_in_changes_between_members_as_percent_of_their_mean_size": null}, "PBEsol against r²SCAN+rVV10": {"on_each_member's_sign": {"agree": 2, "disagree": 0}, "on_each_pair's_order": {"agree": 0, "disagree": 0, "too_close_to_tell": 1}, "mean_difference": -56.0, "mean_absolute_difference_as_percent_of_the_mean_size": 4.0, "mean_absolute_difference_in_changes_between_members_as_percent_of_their_mean_size": null}}}, {"quantity": "the harmonic wavenumber of the highest heavy-atom stretch of CH₃ on C, after the step, in cm⁻¹", "methods_and_checks": ["Plane-wave PAW DFT on slabs in VASP 6.6.1, with each method's force constants at its own minimum, for the atoms around the named group alone. In the quantity's name, M stands for an added group's central atom, A for one of the face's own atoms other than C, N, O or a chalcogen, and Hal for a halogen. A mean is over r²SCAN+rVV10's modes of that motion, by our code's assignment, whatever their phase or intensity, so neither it nor a highest mode need be where a member's band peaks. The other methods' modes are matched to those. Anharmonicity, which these values lack, lowers a stretch of H by about 4%, or more if it's hydrogen-bonded. Against 27 measured bands of groups on oxides and nitrides, mostly as powders or films, r²SCAN+rVV10's wavenumbers (with anharmonicity for stretches of H, and otherwise harmonic) are a median 1.5% off, or 27 cm⁻¹, with 11 too high. 25 are within 6%, and the worst is 9% off. Of 24 differences of 20 cm⁻¹ or more between like bands, 19 have the right sign, and their median error is 60%. 2 more measured bands couldn't be matched with a calculated one. 1 hadn't finished, and couldn't turn the verdict. That missed our marks, which were a median of 2.5%, nine in ten within 6%, four signs in five, and differences to 50%."], "members": [{"member": "0", "r²SCAN+rVV10": 1044.0, "rev-vdW-DF2": 1021.0, "PBEsol": 1033.0}, {"member": "1", "r²SCAN+rVV10": 1048.0, "rev-vdW-DF2": 1024.0, "PBEsol": 1034.0}], "agreement": {"margin": 10.0, "all methods": {"on_each_member's_sign": {"agree": 2, "disagree": 0}, "on_each_pair's_order": {"agree": 0, "disagree": 0, "too_close_to_tell": 1}}, "rev-vdW-DF2 against r²SCAN+rVV10": {"on_each_member's_sign": {"agree": 2, "disagree": 0}, "on_each_pair's_order": {"agree": 0, "disagree": 0, "too_close_to_tell": 1}, "mean_difference": -23.5, "mean_absolute_difference_as_percent_of_the_mean_size": 2.2, "mean_absolute_difference_in_changes_between_members_as_percent_of_their_mean_size": null}, "PBEsol against r²SCAN+rVV10": {"on_each_member's_sign": {"agree": 2, "disagree": 0}, "on_each_pair's_order": {"agree": 0, "disagree": 0, "too_close_to_tell": 1}, "mean_difference": -12.5, "mean_absolute_difference_as_percent_of_the_mean_size": 1.2, "mean_absolute_difference_in_changes_between_members_as_percent_of_their_mean_size": null}}}]}